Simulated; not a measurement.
{"material": "amorphous SiO₂/largely crystalline HfO₂ with an oxide layer of P, at 10.9×10¹⁴ cations/cm²", "family": "thinner and thicker dipole layers between amorphous silica and largely crystalline hafnia", "design": {"dopant": "P", "codopant": null, "share": 50, "cations": 12}, "added_cations_1e14_per_cm2": {"P": 10.88}, "method": "Learned potentials made this structure. NEP89 quenched the two films, and PET-MAD relaxed them, and then, with every mass set to 25 u, melted the middle of the stack at 5000 K, held it at 3200 K for 4.5 ps, cooled it to 1400 K in 9 ps and then to 100 K, and relaxed it. r²SCAN at 500 eV (PAW, Γ point, dipole correction) then relaxed it for up to 12 steps, towards 0.12 eV/Å. Atoms tagged 0 stayed where the potentials put them, and those tagged 2 moved as one body. The undoped stacks' and crystalline oxides' values were calculated beforehand in the DFT code, with the same PAW files. A threshold shift is the vacuum step of a blank, which is the same stack with a layer of HfO₂, less this stack's. In trials with P alone, at eight cations a cell, no chain of bonds joined the silica to the hafnia in 3 of 16 cells. The shift of such a cell is that of two separate faces with the oxide between them, and not of a bonded gate stack. The blank's layer has as many cations as this one. What HSE06 adds to the blank is taken from a blank with eight. No cell was tested for whether bonds still join the silica to the hafnia.", "check_against_measurements": "At this dose the method failed its check. With La, Al and Y, mean shifts from the blank were 0.37 V off, where predicting no shift gives 0.29, though the three came out in the measured order. From the stack with no layer, which wasn't the check's zero, they were 0.20 V off. The measured values were interpolated or scaled from other doses, and the other elements and quantities are unchecked at this one. No measured shift was compared for P.", "limits": "There is no silicon channel, gate metal or fixed charge, and the layer was put at the interface by hand. The potentials have no explicit long-range electrostatics. PET-MAD's energies favour large dipoles more than r²SCAN's do, so it probably exaggerates differences between layers. The slab's free faces can set its gap. The melt's height is fixed by an assumed volume for each oxide, which the added thickness mostly repeats.", "note": "This is one small glass. Its step scatters from glass to glass by 0.6 to 1.2 V, depending on the layer, so only the mean of many is a prediction. A state's shares are as the DFT code divides it among the atoms, and another division would give other shares.", "zero_of_the_shifts": "The blank only adds HfO₂ to HfO₂, which should shift nothing, yet its vacuum step lies 0.41 ± 0.05 V from that of the stack with no layer, for an unknown cause. So the zero of these shifts is unsure by about that much, and those from the blank were mostly more negative than the measured ones.", "threshold_shift_of_all_cells_V": {"mean": -1.039, "standard_error": 0.156, "cells": 119, "mean_from_the_stack_with_no_layer": -0.634}, "r2SCAN": {"vacuum_step_hafnia_less_silica_eV": -1.316, "slab_gap_eV": 4.12, "highest_filled_state_shares": {"Si": 0.0, "O": 0.95, "Hf": 0.03, "P": 0.01}, "lowest_empty_state_shares": {"Si": 0.0, "O": 0.38, "Hf": 0.6, "P": 0.02}, "threshold_shift_V": -0.308, "largest_force_left_eV_per_angstrom": 1.003, "dopants": {"P": {"effective_coordination_number": 3.81, "oxygen_bond_angstrom": 1.531, "share_of_its_oxygens_on_Si": 0.1, "share_of_its_oxygens_on_Hf": 0.63}}, "Si_O_Si_bridges": 46, "oxygens_on_one_Si": 4, "O_O_bonds": 0}, "structure_from_the_learned_potentials": {"cell_angstrom": [10.5, 10.5, 32.0], "elements": "Si Si O O O O Si Si O Si Si Si O O Si O O O O O Si Si Si O Si Si O O Si Si O Si O O O O O Si Si O O O O O O O O O O O Si O Si O O O Si O O O Si O O O O O O O O Si Si O O O O O Hf Hf Hf O O O Hf O O O O O Hf O Hf O Hf O O O O Hf O O Hf O Hf Hf Hf O O Hf Hf O Hf O O O O O Hf O O O O O Hf Hf Hf O Hf O Hf O O O O O O Hf O O O O O Hf O Hf O O O O P O O P P O O O P O O O O O O O O O O P O P O O P O O P P O O O O P P O P O", "tags": "111011101000100000101010100111110001000011100110010010100101111001100101112111111212122221212121122212221112112222121112212121122211112222221121111111111111111111111111111111111111111111", "positions_angstrom": [[1.68, 0.165, 12.406], [8.193, 0.97, 9.055], [1.928, 5.696, 9.411], [2.651, 1.291, 7.082], [3.631, 10.444, 15.494], [9.004, 8.562, 11.668], [4.634, 8.166, 12.189], [8.625, 1.405, 5.973], [7.834, 6.326, 12.095], [2.862, 2.906, 7.013], [1.826, 6.92, 8.366], [10.411, 3.842, 5.923], [3.86, 6.783, 12.513], [6.499, 3.457, 7.246], [7.624, 4.631, 7.29], [4.256, 3.054, 6.092], [7.015, 5.874, 6.466], [8.949, 10.359, 5.55], [6.236, 8.234, 12.115], [7.37, 8.236, 5.425], [9.257, 10.138, 11.534], [3.783, 0.12, 7.12], [2.781, 4.386, 9.836], [3.461, 9.398, 6.089], [7.62, 7.756, 11.464], [7.291, 8.768, 8.631], [8.755, 1.414, 7.616], [8.217, 4.347, 13.403], [9.402, 3.608, 12.58], [7.882, 3.866, 10.082], [7.814, 0.141, 12.194], [4.127, 5.193, 12.361], [2.096, 7.242, 5.22], [6.136, 8.044, 7.741], [7.091, 1.838, 5.487], [3.022, 4.225, 13.051], [9.135, 4.276, 6.836], [0.604, 6.722, 5.707], [6.324, 7.329, 6.277], [3.176, 3.6, 8.471], [2.06, 1.694, 12.784], [0.079, 0.023, 12.314], [7.61, 2.322, 9.687], [7.843, 4.937, 8.854], [9.776, 2.42, 5.341], [7.426, 7.798, 9.873], [1.774, 8.31, 9.246], [1.421, 3.504, 6.506], [3.222, 7.095, 7.542], [9.26, 3.884, 10.974], [3.409, 7.758, 6.064], [8.639, 8.682, 7.672], [7.026, 4.987, 12.501], [4.869, 7.239, 5.556], [4.086, 8.586, 10.727], [10.0, 7.893, 5.442], [8.78, 8.806, 6.023], [2.261, 10.334, 10.912], [7.026, 10.352, 8.879], [6.715, 4.275, 11.086], [1.873, 3.261, 12.424], [5.558, 5.064, 13.145], [1.892, 3.424, 10.798], [5.224, 0.85, 6.896], [3.758, 9.966, 8.581], [0.434, 3.781, 12.987], [4.051, 4.848, 10.752], [0.204, 5.249, 5.086], [0.657, 6.54, 7.324], [2.945, 9.309, 9.842], [5.748, 2.313, 6.374], [9.3, 0.285, 10.04], [0.256, 7.084, 21.008], [6.17, 2.616, 23.28], [7.852, 2.548, 26.908], [3.663, 2.567, 23.021], [6.723, 9.299, 17.693], [4.945, 4.263, 22.853], [6.689, 7.734, 22.608], [7.673, 4.692, 16.879], [5.577, 0.581, 18.776], [2.602, 6.053, 26.902], [10.136, 7.663, 22.736], [10.294, 2.551, 26.851], [0.953, 9.258, 23.066], [7.854, 6.047, 26.903], [2.595, 9.552, 26.906], [10.248, 7.804, 24.894], [8.998, 7.8, 26.481], [8.428, 8.589, 21.985], [6.412, 9.548, 25.381], [7.52, 9.178, 19.438], [8.999, 0.797, 26.483], [8.607, 6.209, 22.883], [7.525, 4.295, 25.091], [5.876, 4.5, 21.067], [6.197, 9.589, 23.243], [3.746, 0.8, 26.481], [4.998, 0.798, 24.896], [7.527, 0.796, 25.095], [0.39, 1.748, 18.84], [4.998, 7.798, 24.894], [3.746, 7.801, 26.478], [3.748, 4.3, 26.483], [5.069, 0.933, 22.801], [9.307, 0.963, 19.656], [1.521, 3.155, 17.89], [1.162, 6.053, 25.375], [8.307, 10.278, 20.782], [5.368, 7.748, 21.085], [6.412, 6.047, 25.38], [7.526, 7.8, 25.093], [4.998, 4.299, 24.898], [10.249, 0.8, 24.895], [0.749, 9.29, 19.718], [10.295, 6.052, 26.848], [1.795, 5.88, 20.892], [1.031, 5.455, 19.01], [1.57, 1.326, 20.504], [2.276, 7.804, 25.087], [2.277, 0.803, 25.09], [3.645, 9.353, 20.081], [6.411, 2.546, 25.381], [2.425, 2.912, 21.501], [1.159, 9.553, 25.376], [9.593, 0.399, 22.39], [1.997, 9.797, 21.4], [10.29, 9.553, 26.85], [1.163, 2.552, 25.378], [2.601, 2.552, 26.907], [10.017, 8.955, 17.563], [3.374, 0.04, 22.486], [6.02, 5.994, 23.315], [0.926, 2.059, 23.194], [5.037, 9.548, 26.848], [8.999, 4.297, 26.478], [5.043, 2.548, 26.855], [5.044, 6.052, 26.854], [7.847, 9.549, 26.914], [2.277, 4.302, 25.091], [3.204, 4.867, 22.078], [9.687, 4.556, 22.778], [10.249, 4.298, 24.893], [3.616, 7.176, 17.175], [4.998, 8.469, 17.542], [8.032, 8.965, 16.09], [6.366, 2.169, 12.77], [2.843, 7.71, 21.633], [7.563, 1.403, 13.049], [1.181, 0.254, 17.78], [2.865, 5.228, 17.351], [3.941, 7.931, 20.523], [0.94, 9.289, 18.209], [4.435, 9.164, 13.453], [7.529, 0.807, 14.541], [2.849, 4.078, 19.726], [7.095, 4.095, 20.293], [9.561, 0.408, 15.977], [9.353, 3.111, 18.077], [8.984, 2.056, 12.941], [10.1, 4.656, 16.115], [9.03, 2.595, 23.428], [0.74, 5.96, 23.264], [5.432, 5.724, 17.398], [1.958, 8.302, 17.718], [8.356, 3.949, 21.088], [6.562, 0.812, 21.108], [9.077, 3.884, 16.793], [7.283, 0.79, 17.007], [10.01, 1.454, 23.339], [0.711, 4.089, 21.465], [4.527, 1.961, 20.714], [5.742, 1.498, 19.914], [8.516, 2.681, 15.784], [10.389, 8.654, 15.03], [6.889, 5.784, 17.737], [9.524, 9.216, 16.041], [3.563, 6.852, 19.493], [7.473, 7.15, 17.729], [7.274, 5.189, 19.204], [3.225, 7.941, 15.294], [3.337, 9.341, 14.583], [8.192, 1.178, 15.9], [2.101, 9.62, 13.596], [2.065, 4.483, 18.406], [6.677, 2.753, 19.511]]}, "structure_after_r2SCAN": {"cell_angstrom": [10.5, 10.5, 32.0], "elements": "Si Si O O O O Si Si O Si Si Si O O Si O O O O O Si Si Si O Si Si O O Si Si O Si O O O O O Si Si O O O O O O O O O O O Si O Si O O O Si O O O Si O O O O O O O O Si Si O O O O O Hf Hf Hf O O O Hf O O O O O Hf O Hf O Hf O O O O Hf O O Hf O Hf Hf Hf O O Hf Hf O Hf O O O O O Hf O O O O O Hf Hf Hf O Hf O Hf O O O O O O Hf O O O O O Hf O Hf O O O O P O O P P O O O P O O O O O O O O O O P O P O O P O O P P O O O O P P O P O", "tags": "111011101000100000101010100111110001000011100110010010100101111001100101112111111212122221212121122212221112112222121112212121122211112222221121111111111111111111111111111111111111111111", "positions_angstrom": [[1.553, 0.376, 12.26], [8.072, 1.084, 9.051], [1.997, 5.75, 9.448], [2.651, 1.291, 7.082], [3.643, 10.415, 15.448], [8.873, 8.84, 11.734], [4.513, 8.231, 12.152], [8.625, 1.405, 5.973], [7.547, 6.766, 12.46], [2.862, 2.906, 7.013], [1.826, 6.92, 8.366], [10.411, 3.842, 5.923], [3.958, 6.74, 12.365], [6.499, 3.457, 7.246], [7.624, 4.631, 7.29], [4.256, 3.054, 6.092], [7.015, 5.874, 6.466], [8.949, 10.359, 5.55], [6.048, 8.662, 11.924], [7.37, 8.236, 5.425], [9.084, 10.423, 11.666], [3.783, 0.12, 7.12], [2.789, 4.391, 9.827], [3.461, 9.398, 6.089], [7.478, 8.042, 11.526], [7.291, 8.768, 8.631], [8.755, 1.414, 7.616], [8.287, 4.633, 13.352], [9.311, 3.618, 12.641], [7.781, 3.914, 10.109], [7.647, 0.343, 12.4], [4.168, 5.144, 12.331], [2.096, 7.242, 5.22], [6.136, 8.044, 7.741], [7.091, 1.838, 5.487], [2.95, 4.324, 13.034], [9.135, 4.276, 6.836], [0.604, 6.722, 5.707], [6.324, 7.329, 6.277], [3.176, 3.6, 8.471], [2.146, 1.81, 12.677], [-0.052, 0.388, 12.344], [7.366, 2.432, 9.589], [7.843, 4.937, 8.854], [9.776, 2.42, 5.341], [7.444, 7.846, 9.927], [1.681, 8.358, 9.152], [1.421, 3.504, 6.506], [3.222, 7.095, 7.542], [9.138, 3.662, 11.019], [3.409, 7.758, 6.064], [8.639, 8.682, 7.672], [7.018, 5.258, 12.573], [4.869, 7.239, 5.556], [3.773, 8.708, 10.821], [10.0, 7.893, 5.442], [8.78, 8.806, 6.023], [2.003, 10.475, 10.744], [7.026, 10.352, 8.879], [6.813, 4.76, 11.055], [1.819, 3.361, 12.384], [5.544, 5.0, 13.201], [1.787, 3.532, 10.768], [5.224, 0.85, 6.896], [3.758, 9.966, 8.581], [0.364, 3.737, 12.999], [4.098, 4.708, 10.746], [0.204, 5.249, 5.086], [0.657, 6.54, 7.324], [2.784, 9.4, 9.777], [5.748, 2.313, 6.374], [9.129, 0.568, 10.173], [-1.642, 8.633, 21.093], [4.05, 4.012, 23.323], [5.679, 3.975, 26.969], [1.527, 3.937, 23.093], [5.042, 9.972, 17.245], [2.822, 5.646, 22.898], [4.705, 9.075, 22.739], [5.714, 5.347, 17.092], [3.427, 2.318, 18.619], [0.429, 7.48, 26.963], [8.079, 9.133, 22.767], [8.12, 3.978, 26.912], [-1.142, 10.72, 23.07], [5.681, 7.474, 26.964], [0.422, 10.979, 26.967], [8.074, 9.231, 24.955], [6.825, 9.227, 26.542], [6.356, 9.917, 21.833], [4.238, 10.975, 25.442], [5.653, 10.55, 18.99], [6.826, 2.224, 26.544], [6.486, 7.696, 22.974], [5.352, 5.722, 25.152], [3.839, 6.01, 21.113], [4.144, 10.972, 23.3], [1.572, 2.226, 26.542], [2.825, 2.225, 24.957], [5.354, 2.223, 25.156], [-1.362, 2.644, 18.733], [2.825, 9.224, 24.955], [1.573, 9.228, 26.539], [1.575, 5.727, 26.544], [3.031, 2.294, 22.796], [7.76, 1.762, 19.763], [-0.55, 4.363, 18.123], [-1.011, 7.48, 25.436], [6.216, 11.466, 20.598], [3.521, 8.958, 21.138], [4.239, 7.474, 25.441], [5.353, 9.226, 25.154], [2.825, 5.725, 24.959], [8.076, 2.226, 24.956], [-0.53, 10.27, 19.533], [8.121, 7.479, 26.909], [-0.182, 7.29, 20.963], [-0.936, 6.78, 19.062], [-0.312, 2.557, 20.53], [0.103, 9.23, 25.148], [0.104, 2.229, 25.151], [1.932, 10.665, 20.23], [4.238, 3.972, 25.442], [0.178, 4.228, 21.683], [-1.014, 10.98, 25.437], [7.233, 1.818, 22.468], [0.067, 11.062, 21.434], [8.117, 10.98, 26.912], [-1.011, 3.978, 25.439], [0.428, 3.979, 26.968], [8.695, 9.88, 17.471], [1.339, 1.362, 22.566], [3.89, 7.376, 23.394], [-1.282, 3.406, 23.187], [2.864, 10.975, 26.91], [6.826, 5.723, 26.54], [2.87, 3.975, 26.916], [2.871, 7.479, 26.915], [5.674, 10.975, 26.975], [0.104, 5.728, 25.152], [1.062, 6.259, 22.228], [7.559, 6.001, 22.899], [8.075, 5.724, 24.954], [2.063, 7.966, 17.336], [3.366, 9.238, 17.868], [6.751, 9.759, 15.973], [6.366, 2.525, 12.191], [0.973, 9.048, 21.732], [7.266, 1.709, 12.999], [-0.26, 1.332, 17.654], [0.958, 6.237, 17.542], [2.092, 9.218, 20.617], [-0.38, 10.345, 18.039], [4.221, 8.956, 13.588], [6.532, 1.428, 14.383], [0.744, 5.339, 19.954], [5.08, 5.493, 20.461], [7.884, 1.459, 16.402], [7.45, 3.731, 17.983], [8.702, 2.237, 13.319], [8.085, 5.535, 16.214], [6.885, 4.043, 23.571], [-1.413, 7.427, 23.359], [3.598, 6.485, 17.588], [0.622, 9.442, 17.378], [6.281, 5.365, 21.343], [4.492, 2.038, 21.008], [7.126, 4.635, 16.808], [5.4, 1.521, 16.644], [7.771, 2.845, 23.385], [-1.416, 5.56, 21.602], [2.556, 3.381, 20.885], [3.674, 2.918, 19.926], [6.604, 3.53, 15.676], [9.077, 10.185, 14.934], [5.08, 6.614, 17.754], [8.146, 10.298, 16.043], [1.621, 8.097, 19.643], [5.681, 7.908, 17.343], [5.497, 6.464, 19.288], [2.498, 8.219, 15.32], [3.077, 9.394, 14.528], [6.53, 1.987, 15.825], [1.992, 9.858, 13.468], [0.032, 5.683, 18.601], [4.743, 4.158, 19.719]]}, "run_times": ["melt and quench of 2 cells with the learned potential PET-MAD, 64 runs (186 atoms): 3,452 to 8,199 s each on 4 vCPUs (AMD EPYC, Intel Xeon).", "r²SCAN relaxation, 126 runs (186 atoms): 158 to 898 s each on 16 vCPUs (AMD EPYC, Intel Xeon).", "HSE06 single point, 4 runs (186 atoms): 742 to 1,096 s each on 16 vCPUs (AMD EPYC)."]}